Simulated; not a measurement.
{"formula": "Ba2Ag3SnBi4", "space_group": "P-4m2", "property": "plasma frequency and Fermi velocity", "method": {"name": "r²SCAN+rVV10", "program": "The DFT code and BoltzTraP2 26.3.1", "known_error": "In our tests on 28 metals, its plasma frequencies missed the measured ones by 13% in the median and were mostly too high, most of all in the magnets Fe and FeSn, at 1.7 and 2.6 times the measured."}, "notes": ["BoltzTraP2 interpolated the bands from 192 irreducible k-points. The sums over the Fermi surface are at 300 K, without spin–orbit coupling. The plasma frequency is Drude's, unscreened. All electrons are taken to have one mean free path λ, which isn't calculated. Correlations that make electrons heavier are left out."], "values": {"plasma_frequency_eV": 3.84, "rms_fermi_velocity_1e5_m_per_s": 8.95, "resistivity_times_mean_free_path_1e-16_ohm_m2": 32.9, "lowest_plasma_frequency_eV": 0.86, "highest_plasma_frequency_eV": 4.67, "resistivity_times_mean_free_path_along_best_axis_1e-16_ohm_m2": 22.8, "resistivity_times_mean_free_path_along_worst_axis_1e-16_ohm_m2": 302}, "structure": {"cell": {"a": 5.206, "c": 11.247}, "sites": [["Ba", "2g", 0, 0.5, 0.2553], ["Ag", "1a", 0, 0, 0], ["Ag", "2g", 0, 0.5, 0.6179], ["Sn", "1b", 0.5, 0.5, 0], ["Bi", "1c", 0.5, 0.5, 0.5], ["Bi", "1d", 0, 0, 0.5], ["Bi", "2g", 0, 0.5, 0.8683]], "relaxed_in": "r²SCAN+rVV10", "starting_structure": "a calculated one from the Alexandria database"}, "ground_state": {"method": "r²SCAN+rVV10", "program": "dft", "energy_above_hull_meV_per_atom": 64, "magnetic_order": "none"}, "notes_on_the_results": {"notes": ["The plasma frequency is 4.67 eV in the ab plane and 0.86 along c, with a root mean square of 3.84. On their own k-mesh, these sums have 0.22 states per eV and atom at the Fermi level.", "The resistivity times λ is 22.8 × 10⁻¹⁶ Ω m² in the ab plane and 302 along c, with a harmonic mean of 32.9."]}, "run_times": {"this_property": ["r²SCAN+rVV10 single point with band energies, 5 runs (10 atoms, 144 k-points): from 13 s (bands at 40 k-points) to 60 s (bands at 320 k-points) on 16 vCPUs (AMD EPYC), summing to 2.9 min.", "BoltzTraP2, band interpolation and Boltzmann transport, 3 runs (10 atoms): from 4 s (4 bands, 40 irreducible k-points) to 7 s (5 bands, 192 irreducible k-points) on 4 vCPUs (AMD EPYC), summing to 15 s.", "Together these used 48 vCPU-minutes."]}}